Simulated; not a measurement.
{"formula": "GaRhO3", "space_group": "R-3", "property": "lattice thermal conductivity", "of": {"temperature_K": 600}, "method": {"name": "the phonons' Boltzmann equation with three-phonon, four-phonon and isotope scattering, and wave-like tunnelling between branches, on forces from r²SCAN", "program": "The DFT code, phono3py 4.13 and FourPhonon 1.3, with our own scripts for the force constants", "known_error": "In our test of r²SCAN near 300 K on 44 crystals that are bonded in three dimensions, it lay typically 13% above single crystals' measured values and 50% above polycrystals', and one in ten was off by a factor of 2."}, "notes": ["The crystal is taken as perfectly ordered, and any mixing of its elements on one kind of site, as in a solid solution, would usually lower the conductivity, and greatly if their masses differ widely.", "The conductivity is a mean over directions, for the perfect lattice as it is at 0 K, whether or not that survives to this temperature.", "The force constants were fitted to the forces in 142 randomly displaced supercells, with Born charges found by perturbation theory with r²SCAN.", "The strongest bonds set the cubic forces' share, which says little of a loosely held atom.", "The carriers' medians are weighted by the heat that each mode carries, and that of the free path needn't be the product of the other two. These medians follow whichever modes still carry the heat, so more scattering can raise them.", "Branches are counted from the lowest at each wavevector.", "The phonons' mesh has 1,089 wavevectors, and a listed mode's share of the heat is that of all its equivalent wavevectors together. The modes nearest Γ also stand for the longer waves that the mesh misses, so their shares, and those of the lowest frequencies, depend on the mesh.", "Tunnelling between branches is in the conductivity, and is left out of the shares of the heat and of the medians.", "Wavevectors q are in the reciprocal axes of the conventional cell.", "The remaining notes are on the crystal's structure and ground state.", "In our tests on compounds of Rh, Ir, Pd, Pt or Au with oxygen or a halogen, the gap in r²SCAN was typically 30 to 50% narrower than HSE06's, which may itself be too wide."], "values": {"conductivity_W_per_m_K": 8.5, "conductivity_by_axis_W_per_m_K": {"a": 8.9, "b": 8.9, "c": 7.7}, "isotopically_pure_conductivity_W_per_m_K": 8.5, "conductivity_in_100_nm_grains_W_per_m_K": 5.8, "conductivity_by_axis_within_one_100_nm_grain_W_per_m_K": {"a": 6.0, "b": 6.0, "c": 5.2}, "frequency_below_which_heat_is_carried_in_100_nm_grains_cm-1": {"50%": 105, "90%": 237}, "percent_of_heat_by_the_lowest_three_branches_in_100_nm_grains": 76, "lattice_thermal_diffusivity_mm2_per_s": 2.3, "isochoric_heat_capacity_MJ_per_m3_K": 3.73, "heat_carriers": {"median_free_path_nm": 35, "median_speed_km_per_s": 3.9, "median_lifetime_ps": 7.9, "percent_of_heat_capacity_that_carries_half_the_heat": 0.63}, "frequency_below_which_heat_is_carried_cm-1": {"50%": 82, "90%": 202}, "percent_of_heat_by_frequency_cm-1": {"0 to 50": 26, "50 to 100": 37, "100 to 150": 20, "150 to 200": 7, "200 to 250": 5, "250 to 300": 2, "over 300": 3}, "percent_of_heat_by_branch": {"1": 22, "2": 32, "3": 30, "4": 2, "5": 2, "6": 2, "7 to 30": 10}, "modes_that_carry_the_most_heat": [{"branch": 3, "at": "q = (1/11, 0, 0)", "equivalent_wavevectors": 6, "frequency_cm-1": 50, "speed_km_per_s": 7.2, "lifetime_ps": 40, "percent_of_heat": 9.4}, {"branch": 3, "at": "q = (0, 0, 1/3)", "equivalent_wavevectors": 2, "frequency_cm-1": 54, "speed_km_per_s": 6.5, "lifetime_ps": 49, "percent_of_heat": 4.3}, {"branch": 2, "at": "q = (1/11, 0, 0)", "equivalent_wavevectors": 6, "frequency_cm-1": 32, "speed_km_per_s": 4.5, "lifetime_ps": 42, "percent_of_heat": 3.9}, {"branch": 2, "at": "q = (0, 1/11, 1/3)", "equivalent_wavevectors": 6, "frequency_cm-1": 42, "speed_km_per_s": 4.7, "lifetime_ps": 31, "percent_of_heat": 3.1}, {"branch": 3, "at": "q = (1/11, 1/11, 0)", "equivalent_wavevectors": 6, "frequency_cm-1": 87, "speed_km_per_s": 7.2, "lifetime_ps": 13, "percent_of_heat": 2.5}, {"branch": 3, "at": "q = (1/11, 0, 1/3)", "equivalent_wavevectors": 6, "frequency_cm-1": 76, "speed_km_per_s": 7.0, "lifetime_ps": 9.4, "percent_of_heat": 2.1}, {"branch": 3, "at": "q = (0, 1/11, 1/3)", "equivalent_wavevectors": 6, "frequency_cm-1": 75, "speed_km_per_s": 7.0, "lifetime_ps": 7.3, "percent_of_heat": 1.6}, {"branch": 1, "at": "q = (1/11, 1/11, 1/3)", "equivalent_wavevectors": 6, "frequency_cm-1": 55, "speed_km_per_s": 4.1, "lifetime_ps": 28, "percent_of_heat": 1.6}], "heat_capacity_weighted_anharmonic_linewidth_percent_of_frequency": 2.8, "cubic_forces_at_classical_thermal_displacements_percent_of_harmonic": 19, "four_phonon_percent_of_heat_carrying_phonons_scattering": 8, "tunnelling_percent_of_conductivity": 6}, "structure": {"cell": {"a": 5.081, "c": 13.67}, "sites": [["Ga", "6c", 0, 0, 0.1418], ["Rh", "6c", 0, 0, 0.345], ["O", "18f", 0.0027, 0.3031, 0.7531]], "relaxed_in": "r²SCAN", "starting_structure": "a calculated one from the Alexandria database"}, "ground_state": {"method": "r²SCAN", "program": "dft", "energy_above_hull_meV_per_atom": 70, "magnetic_order": "none"}, "notes_on_the_results": {"notes": ["The conductivity would be 8% higher without four-phonon scattering, and unchanged in the relaxation-time approximation.", "Our own correction for the longest sound waves, which phono3py's mesh samples poorly, gives 13% of the conductivity.", "The grains' walls are taken to scatter every phonon. The conductivity in grains includes 0.51 W/(m K) of tunnelling, which was calculated again with the walls' scattering added to the modes' widths. The values by axis within one grain include tunnelling.", "Tunnelling isn't calculated again for the mean values without four-phonon scattering and with one isotope of each element, but is held at 0.51 W/(m K).", "By the fitted force constants, the lowest optical mode at Γ is 173 cm⁻¹, moving the atoms mostly along c, with 90% of its kinetic energy on Ga; and the lowest mode of the waves that double the cell, at q = (0, 0, 3/2), is 114 cm⁻¹, moving the atoms mostly perpendicular to c, with 72% of its kinetic energy on Rh, 18% on O and 10% on Ga. A mode can be low because its atoms are heavy, so these shares needn't show which atom is held most loosely.", "A separate calculation of its harmonic spectrum, by frozen waves, found no imaginary mode at its own wavevectors.", "The remaining notes are on the crystal's structure and ground state.", "The crystal lies 70 meV per atom above another structure of this formula, one from our own calculations in space group P6_3/mmc."]}, "run_times": {"this_property": ["Drawing of randomly displaced supercells: 2 s on 4 vCPUs (AMD EPYC).", "r²SCAN single point, 76 runs: from 4 s (50 atoms, 12 k-points) to 27 s (50 atoms, 3×3×3 k-mesh) on 16 vCPUs, summing to 14 min.", "r²SCAN single point, 70 runs: from 20 s (30 atoms, 18 k-points) to 46 s (40 atoms, 16 k-points) on 4 vCPUs (Intel Xeon), summing to 34 min.", "r²SCAN DFPT permittivity and Born charges with their ground state (10 atoms, 162 k-points, further k-points of its own for the field's response): 16 s on 16 vCPUs (Intel Xeon).", "phono3py and FourPhonon, phonon Boltzmann transport with three-phonon scattering and randomly sampled four-phonon processes, after a fit of force constants to given forces (10 atoms, 1,089 three-phonon q-points): 3.5 min on 16 vCPUs (Intel Xeon).", "Together these used 7.1 vCPU-hours."]}}